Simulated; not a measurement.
{"material": "amorphous Ge₃₉Se₆₁", "family": "selector and phase-change alloys", "design": {"base": "Se", "second": "Ge", "second_percent": 39, "third": null, "third_percent": 0, "fourth": null, "fourth_percent": 0}, "nominal_atomic_percent": {"Ge": 39.0, "Se": 61.0}, "method": "A learned potential (a NEP) cooled 6 melts of about 100 atoms (starting temperature 1200 K) at 0.7 K/ps, under 0.3 GPa, and another, PET-MAD, annealed them. r²SCAN+rVV10 then relaxed each glass's atoms and volume at 0 K. The melts were cooled under a load, which was chosen to bring six trial glasses near their measured densities. So fast a quench leaves more disorder than a real glass has, and the composition may really crystallise or unmix. VASP then calculated the cells in r²SCAN+rVV10 at one k-point, without spin. A cell counts as relaxed if no force is over 0.15 eV/Å. A learned potential proposes how the ions follow a strain or a field, and directions in which it slides are pinned. That can leave one cell's modulus a fifth too high. The moduli are Voigt's averages, an upper bound. Neighbours are counted within 0.4 Å of the sum of their covalent radii but not across four-membered rings, and their means are over the atoms. The mean bond length averages each kind of bond's median. The formation energy is from the elements' crystals and molecules, whose runs had their own cutoff and k-meshes, with no correction. The electrons' responses are plain r²SCAN's. The spectrum is of independent electrons on a finer mesh, with the empty bands raised by HSE06's shift. Tauc's line is fitted where α is 100,000 to 400,000 per cm. The index is at 1550 nm, from that spectrum alone. The index leaves out the defects' absorption, below the Tauc gap or under 0.25 eV in r²SCAN. A nearly gapless cell's index can be a fifth from the others'.", "check_against_measurements": {"summary": "Against measurements on chalcogenide films and glasses, this method's mean error, and its root-mean-square error in a change, were: density 3% low and 4% (32 cases, and 1 with no value); Young's modulus 14% low and 20% (32 cases); index 7% high and 11% (18 cases); dielectric constant κ 4% high and 24% (8 cases, and 2 with no value); Tauc gap 22% low and 29% (27 cases). Over amorphous materials of all sorts, they were 1% high and 2% for 50 bond lengths, and 1% high and 13% for 53 coordination numbers. Between like materials the Tauc gap did no better than predicting no change. There were too few cases to judge dielectric constant κ. No formation energy or thermal conductivity was compared.", "properties": {"density": {"bar": "met", "least_change_taken_as_resolved": "10%"}, "Young's modulus": {"bar": "missed, with an error in a change of 20%, against a bar of 13% and 44% for predicting no change", "least_change_taken_as_resolved": "22%"}, "refractive index": {"bar": "missed, with an error in a change of 11%, against a bar of 3.5% and 22% for predicting no change", "least_change_taken_as_resolved": "13%"}, "mean bond length": {"bar": "missed, with an error in a change of 2.7% among films, against a bar of 2% and 22% for predicting no change", "least_change_taken_as_resolved": "4%"}, "mean coordination number": {"bar": "missed, with an error in a change of 13% (15% among films), against a bar of 10% and 69% for predicting no change", "least_change_taken_as_resolved": "17%"}}, "failed": {"Tauc gap, between like materials": "an error in a change of 29%, against a bar of 9% and 24% for predicting no change"}}, "remarks": ["Tauc's line is fitted to the cells' mean r²SCAN spectrum of independent electrons, raised by that much, where α is 100,000 to 400,000 cm⁻¹."], "density_g_per_cm3": {"mean": 4.451, "standard_error": 0.041, "cells": 6}, "youngs_modulus_gpa": {"mean": 20.97, "standard_error": 1.282, "cells": 6}, "refractive_index": {"mean": 2.813, "standard_error": 0.036, "cells": 4}, "static_dielectric_constant": {"mean": 12.905, "standard_error": 0.883, "cells": 4}, "tauc_gap_ev": {"mean": 1.307, "standard_error": 0.033, "cells": 4}, "mean_coordination": {"mean": 2.743, "standard_error": 0.006, "cells": 6}, "mean_bond_length_angstrom": {"mean": 2.404, "standard_error": 0.002, "cells": 6}, "formation_energy_ev_per_atom": {"mean": -0.185, "standard_error": 0.002, "cells": 6}, "reuss_lower_bound_on_youngs_modulus_gpa": 17.354, "neighbours": {"Ge": {"Ge": {"number": 0.214, "median_distance_angstrom": 2.541}, "Se": {"number": 3.41, "median_distance_angstrom": 2.4}}, "Se": {"Ge": {"number": 2.18, "median_distance_angstrom": 2.4}}}, "spectrum": {"note": "Near and below the gap it includes the defect states that so fast a quench leaves.", "photon_energy_ev": [0.3, 0.8, 1.3, 1.8, 2.3, 2.8, 3.3, 3.8, 4.3], "epsilon_2": [0.0, 0.134, 0.547, 1.624, 3.385, 5.031, 6.39, 7.377, 8.274]}, "notes_on_the_results": {"remarks": ["HSE06's highest filled and lowest empty levels at Γ, which may be a defect's, lie 1.26, 1.03, 1.25, 0.73 eV apart in the cells. It puts the six levels on each side of the gap 0.46 eV further apart, on average, than r²SCAN does.", "The cells' own indices are 2.813, 2.803, 2.905, 2.729, and those cells' mean density is 4.475 g/cm³."]}, "run_times": ["melt and quench on a learned NEP in LAMMPS, and an anneal on PET-MAD-S 1.6, 6 runs (100 atoms): 710 to 750 s each on 4 vCPUs (Intel Xeon).", "r²SCAN+rVV10 relaxation in VASP, 6 runs (100 atoms): 349 to 3,459 s each on 16 vCPUs (AMD EPYC, Intel Xeon).", "r²SCAN response to a field in VASP, 4 runs (100 atoms): 1,932 to 2,663 s each on 16 vCPUs (AMD EPYC).", "r²SCAN+rVV10 force constants in VASP, 4 runs (100 atoms): 472 to 861 s each on 16 vCPUs (AMD EPYC, Intel Xeon).", "r²SCAN+rVV10 elastic constants in VASP, 6 runs (100 atoms): 705 to 1,176 s each on 16 vCPUs (AMD EPYC, Intel Xeon).", "HSE06 levels in VASP, 4 runs (100 atoms): 139 to 193 s each on 16 vCPUs (AMD EPYC, Intel Xeon).", "r²SCAN optical spectrum in VASP, 4 runs (100 atoms): 333 to 849 s each on 16 vCPUs (AMD EPYC, Intel Xeon)."]}